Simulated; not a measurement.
{"formula": "Co3Mn3Sb2O16", "space_group": "P1", "property": "altermagnetism and spin splitting", "method": {"name": "r²SCAN+U (U = 2.3 eV on Co and 1.7 eV on Mn)", "program": "dft", "known_error": "Its classing of a given order agreed with a second analysis for all 137 antiferromagnets in our tests, so it is as sure as the calculated order and structure."}, "notes": ["The values leave out spin–orbit coupling.", "The remaining notes are on the crystal's structure and ground state.", "In our tests on oxides, the gap in r²SCAN with a U missed measured ones by 0.5 eV on average, and was about as often too wide as too narrow.", "r²SCAN+U can choose the wrong magnetic order, or give one to a crystal that really has none."], "values": {"is_altermagnet": false, "largest_spin_moment_within_a_sphere_μB": 2.63}, "structure": {"cell": {"a": 5.662, "b": 5.669, "c": 9.088, "alpha": 89.96, "beta": 89.72, "gamma": 60.03}, "sites": [["Co", "1a", 0, 0, 0], ["Co", "1a", -0.0006, 0.4942, 0.0007], ["Co", "1a", 0.1709, 0.6641, 0.5003], ["Mn", "1a", 0.496, 1, -0.0013], ["Mn", "1a", 0.6647, 0.6655, 0.4987], ["Mn", "1a", 0.6654, 0.1685, 0.4985], ["Sb", "1a", 0.157, 0.1718, 0.7234], ["Sb", "1a", 0.4906, 0.5062, 0.2206], ["O", "1a", 0.147, 0.6762, 0.1138], ["O", "1a", 0.1626, 0.1612, 0.103], ["O", "1a", 0.3139, 0.8628, 0.8781], ["O", "1a", 0.316, 0.3124, 0.8771], ["O", "1a", 0.3511, 0.3487, 0.3768], ["O", "1a", 0.3507, 0.8003, 0.3778], ["O", "1a", 0.502, 0.9978, 0.6118], ["O", "1a", 0.503, 0.4977, 0.6046], ["O", "1a", 0.6665, 0.6738, 0.1129], ["O", "1a", 0.6668, 0.1586, 0.1116], ["O", "1a", 0.7995, 0.35, 0.376], ["O", "1a", 0.8324, 0.8335, 0.3994], ["O", "1a", 0.8349, 0.8343, 0.9021], ["O", "1a", 0.862, 0.3124, 0.8812], ["O", "1a", 0.9893, 0.5126, 0.6142], ["O", "1a", 0.991, 0.9972, 0.6131]], "relaxed_in": "r²SCAN+U (U = 2.3 eV on Co and 1.7 eV on Mn)", "starting_structure": "a calculated one from the Materials Project"}, "ground_state": {"method": "r²SCAN+U", "program": "dft", "energy_above_hull_meV_per_atom": 85, "magnetic_order": "antiferromagnetic"}, "notes_on_the_results": {"notes": ["In the calculated order, spins are parallel out to 2.82 Å, and opposed in all of the Co1–Mn1 pairs at 2.85 Å and in none of the Mn2–Mn3 pairs at 2.85 Å. An element's sites are numbered as they come in the structure. The real crystal's pattern can be another.", "It isn't an altermagnet, since a translation takes one spin's atoms to the other's, which makes the two spins' bands the same at every k-point. None of the orders that were searched is one.", "The remaining notes are on the crystal's structure and ground state.", "The crystal's structure is within 0.1 Å of space group Cm."]}}